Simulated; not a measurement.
{"formula": "Rb3UPu2Se6", "space_group": "C2/m", "property": "magnetic ground state among collinear orders", "method": {"name": "r²SCAN+rVV10", "program": "dft", "known_error": "On compounds of Ce, Yb and the actinides in our tests, it told rightly whether a magnet has a net moment or is an antiferromagnet in 29 of 41, and gave moments to 30 of 43 that have no magnetic order."}, "notes": ["The moments are spins alone, and a site's is that within a sphere whose radius is about 0.4 of its atom's shortest bond.", "A label such as Se1 counts that element's sites, in the structure's order.", "The values with spin–orbit coupling rest on a further run, with no atom moved and the spins started along c. All the others leave it out. A small change in an actinide's spin doesn't show that the coupling matters little.", "A partly filled 5f shell has several states in r²SCAN, and a calculation can end in one that is up to 0.1 eV per atom above the lowest, with another gap and another ranking of the magnetic orders.", "The moments on uranium and plutonium are the spins alone, without the orbital moment, which opposes the spin and is usually as large or larger. The real moments on uranium and plutonium, and their order, may be quite different, or they may vanish. With five 5f electrons plutonium's real moment is about 1 μB at most, and with six it is zero, so a larger spin here doesn't mean a larger real moment.", "r²SCAN puts the filled 5f levels of uranium and plutonium too high and the empty ones too low, so the real gap may be much wider than r²SCAN's."], "caution": "Some of these results are doubtful; see the notes after them.", "values": {"magnetic_order": "ferromagnetic", "kind_of_order_is_decided_in_this_method": false, "net_moment_μB_per_formula_unit": 13.0, "magnetisation_T": 0.4, "site_moments_μB": {"U": 2.57, "Pu": 4.91, "Se1": -0.06, "Se2": -0.06}, "with_spin_orbit": {"sizes_of_spin_moments_μB": {"U": 2.44, "Pu": 4.73}, "net_spin_moment_μB_per_formula_unit": 12.58}, "without_it_on_the_same_k_points": {"sizes_of_spin_moments_μB": {"U": 2.57, "Pu": 4.91}, "net_spin_moment_μB_per_formula_unit": 13.0}, "list_of_orders": null}, "structure": {"cell": {"a": 7.452, "b": 13.037, "c": 8.259, "beta": 107.68}, "sites": [["Rb", "2a", 0, 0, 0], ["Rb", "4g", 0, 0.3324, 0], ["U", "2d", 0, 0.5, 0.5], ["Pu", "4h", 0, 0.1664, 0.5], ["Se", "4i", 0.235, 0, 0.7006], ["Se", "8j", 0.2325, 0.3342, 0.7]], "relaxed_in": "r²SCAN+rVV10", "starting_structure": "a calculated one from the Alexandria database"}, "ground_state": {"method": "r²SCAN+rVV10", "program": "dft", "energy_above_hull_meV_per_atom": 0}, "notes_on_the_results": {"notes": ["The magnetic order is undecided, since the states that were compared may fill their orbitals differently. The values are for the one that ends lowest.", "This is the lowest state found from 12 collinear starts. With the two compared states relaxed and with the full k-points, the best other state lies 15.5 meV per U or Pu atom higher.", "The rougher runs and the final ones disagree by far more than their k-points explain, so they probably reached different fillings of the orbitals. So the differences from parallel spins in rougher runs aren't couplings of the spins, and the order is in doubt.", "The ground state's band edges with spin–orbit coupling were looked for only at likely k-points, since a full search ended in a higher state. So its gap with that may be too wide."]}}